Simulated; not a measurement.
{"material": "amorphous Fe₅₀Co₃₆B₁₄", "nominal_atomic_percent": {"B": 14.0, "Co": 36.0, "Fe": 50.0}, "how_its_cells_were_made": "The learned potential PET-OMat-S 1.0 cooled 4 melts of about 100 atoms (starting temperature 2600 to 2800 K) at 70 to 76 K/ps, with its pressure corrected to DFT's, to 45% of their starting temperature, and then to 300 K in a few ps. VASP, in r²SCAN at one k-point, with collinear spin from a ferromagnetic start, then relaxed each glass's atoms and volume at 0 K. So fast a quench leaves more disorder than a real glass has, and the composition may really crystallise or unmix.", "cell": "Number 1 of 4. One cell's values scatter about the glass's.", "atoms_in_the_cell": {"B": 14, "Co": 36, "Fe": 50}, "structure": {"method": "A learned potential's quench, relaxed in r²SCAN by VASP.", "cubic_cell_side_angstrom": 10.229, "positions_angstrom": {"B": [[8.87, 9.38, 8.3], [6.23, 9.53, 0.62], [6.99, 2.31, 5.29], [0.83, 1.28, 6.67], [5.97, 9.97, 2.31], [5.83, 7.73, 0.28], [2.54, 0.59, 4.31], [5.77, 6.01, 6.88], [1.48, 8.29, 6.03], [0.15, 2.46, 0.05], [2.05, 5.0, 7.22], [4.92, 7.64, 7.63], [5.76, 0.58, 7.79], [5.2, 3.09, 0.74]], "Co": [[9.35, 3.44, 8.6], [6.21, 6.52, 8.83], [0.91, 4.73, 5.38], [4.81, 8.28, 3.54], [4.89, 7.26, 5.64], [7.44, 6.86, 6.02], [1.46, 6.75, 8.55], [6.86, 8.04, 2.14], [7.76, 8.25, 9.86], [3.98, 3.92, 2.06], [10.09, 3.55, 3.53], [3.65, 0.75, 8.45], [3.38, 3.94, 5.77], [9.05, 9.67, 3.43], [1.23, 3.46, 1.62], [0.36, 9.54, 1.52], [8.22, 2.06, 10.0], [4.47, 5.41, 4.02], [9.85, 0.36, 9.81], [4.68, 4.78, 9.98], [1.08, 3.18, 7.1], [7.1, 0.92, 3.61], [5.15, 2.06, 6.44], [1.85, 7.68, 1.19], [3.82, 5.88, 7.65], [2.34, 9.47, 9.77], [9.27, 1.08, 7.5], [0.83, 0.92, 3.17], [8.98, 7.41, 7.79], [1.39, 2.38, 4.88], [8.69, 7.47, 4.01], [2.87, 6.99, 3.14], [10.22, 7.04, 5.73], [0.32, 5.89, 0.87], [8.82, 5.27, 4.95], [8.04, 10.11, 1.33]], "Fe": [[1.42, 1.57, 8.72], [5.44, 4.16, 7.75], [2.48, 6.48, 5.53], [6.87, 8.66, 7.42], [4.33, 0.92, 1.04], [10.21, 8.2, 9.77], [4.82, 9.62, 6.43], [5.42, 2.08, 9.24], [2.58, 5.41, 0.9], [2.37, 4.39, 3.63], [3.77, 7.19, 9.67], [3.1, 2.85, 0.12], [7.72, 5.02, 7.48], [7.28, 0.24, 9.11], [0.84, 8.31, 3.76], [9.01, 3.29, 6.07], [6.26, 4.33, 2.12], [9.1, 3.96, 0.91], [6.58, 6.31, 3.81], [5.09, 2.93, 4.08], [0.57, 6.0, 3.24], [7.77, 3.27, 3.6], [7.15, 0.5, 6.18], [1.65, 1.16, 0.89], [10.13, 5.32, 7.34], [6.96, 4.02, 9.79], [6.65, 1.86, 1.54], [7.11, 6.11, 0.79], [3.28, 3.25, 8.03], [4.75, 0.45, 4.06], [4.37, 8.74, 1.3], [6.79, 8.91, 4.64], [9.25, 7.68, 1.72], [5.1, 9.19, 9.11], [4.83, 6.39, 1.76], [6.44, 4.35, 5.51], [1.17, 4.32, 9.38], [8.96, 5.82, 9.48], [9.31, 1.74, 1.96], [9.13, 1.35, 4.77], [2.66, 9.67, 2.54], [2.94, 1.21, 6.26], [3.03, 2.01, 2.93], [3.05, 8.95, 4.95], [7.24, 2.5, 7.61], [3.01, 8.41, 7.49], [0.74, 9.43, 7.72], [0.83, 10.11, 5.32], [8.5, 5.45, 2.6], [8.98, 9.09, 6.0]]}}, "density": {"method": "The volume that VASP's r²SCAN gave after the learned potential's quench.", "known_error": "Against 31 measured amorphous metals it was 3% high on average, and its root-mean-square error in a change was 9%.", "g_per_cm3": 7.86}}